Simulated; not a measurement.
{"formula": "FeVO4", "space_group": "I-4", "property": "effective masses", "method": {"name": "r²SCAN+U without spin–orbit coupling or phonons, as the bare bands' conductivity masses, averaged over each edge's carriers at 300 K", "program": "The DFT code and BoltzTraP2 26.3.1"}, "notes": ["A carrier's mass is the harmonic mean over directions.", "The distance to the next band is the least at one k-point, among the states within 0.1 eV of the edge.", "The moments are held in their order, which a real crystal may have lost at 300 K. Another order, even of nearly the same energy, can halve or double a heavy mass.", "Values are capped at 50 mₑ. A heavier mass is only rough, and the interpolation's noise can make it far too light.", "These masses can depend strongly on the U, and with the same U two codes differed by a quarter in one of our tests. Real carriers in such a crystal may hop as small polarons, which are left out.", "The remaining notes are on the crystal's structure and ground state.", "In our tests on oxides, the gap in r²SCAN with a U missed measured ones by 0.5 eV on average, and was about as often too wide as too narrow.", "r²SCAN+U can choose the wrong magnetic order, or give one to a crystal that really has none."], "caution": "Some of these results are doubtful; see the notes after them.", "values": {"electron_mass_mₑ": 2.8, "electron_masses_by_direction_mₑ": {"in the ab plane": 1.9, "along c": "over 50"}, "electron_density_of_states_mass_mₑ": 4.1, "effective_density_of_conduction_states_at_300_K_per_cm3": 2.1e+20, "distance_to_the_next_conduction_band_of_its_spin_eV": 0.04, "hole_mass_mₑ": 7.9, "hole_masses_by_direction_mₑ": {"in the ab plane": 6.4, "along c": 15}, "hole_density_of_states_mass_mₑ": 9.2, "effective_density_of_valence_states_at_300_K_per_cm3": 7e+20, "distance_to_the_next_valence_band_of_its_spin_eV": 0.0}, "structure": {"cell": {"a": 5.646, "c": 8.186}, "sites": [["Fe", "2a", 0, 0, 0], ["V", "2c", 0, 0.5, 0.25], ["O", "8g", 0.0645, 0.2615, 0.1302]], "relaxed_in": "r²SCAN+U (U = 2.5 eV on Fe and 1 eV on V)", "starting_structure": "a calculated one from the Alexandria database"}, "ground_state": {"method": "r²SCAN+U", "program": "dft", "energy_above_hull_meV_per_atom": 60, "magnetic_order": "antiferromagnetic"}, "notes_on_the_results": {"notes": ["Electrons: 1.89 mₑ in the ab plane and 93 along c, with a harmonic mean of 2.80. Their density-of-states mass, with all bands and valleys, is 4.13 mₑ. At the edge's own wavevector, the next band of its spin lies 0.08 eV higher. Among the states within 0.1 eV of the edge, that vertical distance falls to about 0.04 eV.", "HSE06 puts a band edge in another valley, so the masses may differ from these.", "The magnetic cell is twice as large as the crystal's primitive cell. That folds the bands, so the next band can be the same one, brought from another wavevector.", "The remaining notes are on the crystal's structure and ground state.", "Another structure of this formula, a measured one (COD 1525160) in space group P-1, lies 60 meV per atom below the crystal."], "on_the_method": {"known_error": "We have no test on magnets or on bands as narrow as its holes', whose masses depend strongly on the functional and the U, and whose real carriers often hop as small polarons."}}, "run_times": {"this_property": ["r²SCAN+U single point with band energies, 5 runs (12 atoms, 150 k-points, spin-polarised): from 11 s (bands at 36 k-points) to 2.0 min (bands at 320 k-points) on 16 vCPUs (Intel Xeon), summing to 4.5 min.", "BoltzTraP2, band interpolation and Boltzmann transport (12 atoms, 16 bands, 495 irreducible k-points): 8 s on 4 vCPUs (AMD EPYC).", "Together these used 73 vCPU-minutes."]}}